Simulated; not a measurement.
{"formula": "C4H6CuN6S2", "space_group": "P2_1/c", "property": "Bader charges", "method": {"name": "r²SCAN+rVV10, with Bader's analysis of the density", "program": "our DFT code", "known_error": "In our tests on over 100 crystals, our DFT code's and VASP's mean charges of an element differed by 0.01 e in the median, and by about 0.3 e at most, in perchlorates, where our DFT code's match a calculation with all the electrons."}, "notes": ["Sites are numbered by element in the order of the structure's list, and are given only where an element's atoms differ by 0.05 e or more.", "A Bader charge is not an oxidation state: in a salt it's usually smaller, and in an alloy it also counts how the atoms share the space.", "Our own script averages the atoms' charges, and gives any maximum of the density on a bond between two like atoms of a non-metal or metalloid to those atoms.", "The remaining notes are on the crystal's structure and ground state.", "Without a U, the gap in r²SCAN+rVV10 of a compound with moments on an open d shell can be several times too narrow.", "r²SCAN+rVV10 can choose the wrong magnetic order, or give one to a crystal that really has none."], "structure": {"cell": {"a": 6.69, "b": 3.836, "c": 31.984, "beta": 92.65}, "sites": [["Cu", "4e", 0.243, 0.0101, 0.3747], ["C", "4e", 0.2675, 0.109, 0.7941], ["C", "4e", 0.2643, 0.7404, 0.4618], ["C", "4e", 0.3814, 0.1252, 0.6539], ["C", "4e", 0.3811, 0.2154, 0.1133], ["N", "4e", 0.2254, 0.5579, 0.2576], ["N", "4e", 0.2369, 0.6552, 0.5013], ["N", "4e", 0.438, 0.2158, 0.2981], ["N", "4e", 0.4406, 0.6542, 0.4463], ["N", "4e", 0.4569, 0.0452, 0.3347], ["N", "4e", 0.4582, 0.7333, 0.9075], ["H", "4e", 0.1137, 0.7351, 0.2574], ["H", "4e", 0.1125, 0.7359, 0.5155], ["H", "4e", 0.2532, 0.0724, 0.1001], ["H", "4e", 0.2529, 0.1405, 0.6733], ["H", "4e", 0.3428, 0.613, 0.239], ["H", "4e", 0.3512, 0.5454, 0.5195], ["S", "4e", 0.0709, 0.5534, 0.933], ["S", "4e", 0.0907, 0.0817, 0.8328]], "relaxed_in": "r²SCAN+rVV10", "starting_structure": "a measured one from the Crystallography Open Database"}, "values": {"mean_charges_e": {"Cu": 0.87, "C": 0.82, "N": -0.96, "H": 0.36, "S": -0.26}, "charges_of_unlike_sites_e": {"C1": 1.03, "C2": 1.04, "C3": 0.6, "C4": 0.59, "N1": -1.28, "N2": -1.32, "N3": -0.78, "N4": -0.73, "N5": -0.84, "N6": -0.82, "H1": 0.44, "H2": 0.47, "H3": 0.11, "H4": 0.12, "H5": 0.5, "H6": 0.51}, "mean_basin_volumes_Å3": {"Cu": 11.8, "C": 8.0, "N": 13.8, "H": 4.1, "S": 26.9}}, "ground_state": {"method": "r²SCAN+rVV10", "program": "our DFT code", "energy_above_hull_meV_per_atom": 229, "magnetic_order": "antiferromagnetic"}, "run_times": {"this_property": ["Our DFT code, r²SCAN+rVV10 single point with Bader charges (152 atoms, 28 k-points, spin-polarised): 3.1 min on 16 vCPUs (AMD EPYC)."]}}